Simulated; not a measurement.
{"formula": "InGaF4", "space_group": "Cmcm", "property": "lattice thermal conductivity", "of": {"temperature_K": 300}, "method": {"name": "harmonic phonons by finite displacements in r²SCAN", "program": "Our DFT code for the forces and phonopy 4.13 for the interpolation, with our own scripts for the force constants and sums", "known_error": "In our tests of r²SCAN, 11 of 136 crystals with a measured structure had an imaginary mode, and in 7 crystals whose lowest mode was at 20i to 73i cm⁻¹, VASP's lay within 9 cm⁻¹ of it."}, "notes": ["Wavevectors q are in the reciprocal axes of the conventional cell.", "The remaining notes are on the crystal's structure and ground state.", "The gap of a halide in r²SCAN is typically 25 to 35% too narrow, by our tests."], "caution": "Some of these results are doubtful; see the notes after them.", "structure": {"cell": {"a": 3.829, "b": 13.172, "c": 7.503}, "sites": [["In", "4c", 0, 0.2729, 0.25], ["Ga", "4a", 0, 0, 0], ["F", "4b", 0, 0.5, 0], ["F", "4c", 0, 0.0336, 0.25], ["F", "8f", 0, 0.1372, 0.5527]], "relaxed_in": "r²SCAN", "starting_structure": "a calculated one, made by putting other elements into a structure from the Materials Project or the Crystallography Open Database and relaxing it with the learned potential PET-OMat"}, "values": {"conductivity_W_per_m_K": null}, "ground_state": {"method": "r²SCAN", "program": "our DFT code", "energy_above_hull_meV_per_atom": 29, "magnetic_order": "none"}, "notes_on_the_results": {"notes": ["No conductivity was calculated, since the Boltzmann equation needs every phonon to be real.", "There are imaginary modes at 3 of the 6 wavevectors that were calculated. The lowest calculated mode is 76i cm⁻¹ at q = (1/2, 1/2, 0). It has 99% of its kinetic energy on F. F moves furthest. So the crystal would distort at 0 K, unless zero-point motion prevents it. Heat can make such a structure stable, which harmonic phonons can't show.", "The remaining notes are on the crystal's structure and ground state.", "The crystal lies 29 meV per atom above another structure of this formula, one from OQMD in space group C2/c."]}, "run_times": {"this_property": ["Our DFT code, r²SCAN single point, 17 runs (12 atoms, 80 k-points): 10 to 16 s each on 4 vCPUs (AMD EPYC), summing to 4.1 min.", "Our DFT code, r²SCAN single point, 39 runs (24 atoms, 40 k-points): 8 to 17 s each on 16 vCPUs (AMD EPYC), summing to 7.2 min.", "Our DFT code, r²SCAN DFPT permittivity and Born charges with their ground state (12 atoms, 48 k-points, further k-points of its own for the field's response): 15 s on 16 vCPUs (AMD EPYC).", "phonopy, phonon spectrum and thermal properties from given force constants (12 atoms): 8 s on 4 vCPUs (Intel Xeon).", "phonopy, phonon density of states from given force constants (12 atoms): 3 s on 4 vCPUs (Intel Xeon).", "Together these used 2.3 vCPU-hours."]}}